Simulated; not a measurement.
{"series": "Capture at the (+4/+3) level of defects on a site of N in wurtzite GaN", "what_changes": "the atom that is put in", "about": "These values are gathered from the members' own records, and the series may have further members that aren't given here. A pair of members is compared in the methods that have both. The methods disagree on it if two put it in opposite orders, each by more than any stated margin, and it's otherwise too close to tell if one is within that margin. Signs are counted likewise. A percentage is null where the mean size is within the margin. Agreement between methods doesn't show that they're right.", "quantities": [{"quantity": "the level above the valence band, in eV", "methods_and_checks": ["DFT, in supercells of 120 to 224 sites, with the screened hybrid HSE06, r²SCAN with 1/ε∞ of exact exchange (DD-r²SCAN), the middle-range hybrid HISS and plain r²SCAN. Each has its own band edges and its own curves, along the line between the two charges' minima. A small v is a vacancy. HSE06's levels passed their lab check, missing 55 measured ones, mostly in Si, Ge and GaN, by 0.13 eV on average (10% of the gap), while HISS's and r²SCAN's failed it. HSE06's differences within a host missed by 0.14 eV, nearly their own mean size, its only three in oxides were about 0.4 eV too shallow, and no gate oxide or silicon nitride was checked."], "members": [{"member": "Ga_N", "note": "+3 is never the stable charge.", "HSE06": 1.01, "DD-r²SCAN": 1.16, "HISS": 1.35, "r²SCAN": 0.4}, {"member": "Ge_N", "note": "+4 is never the stable charge. +3 is never the stable charge. Its own record has further notes. In Ge_N(+4), Ge has left its site. It's outside the gap in r²SCAN. The search for starts, in HSE06 or r²SCAN, met a state well under its own lowest Ge_N(+3), at this charge or another, in which the host had rearranged further or another defect had formed. That state wasn't taken as a start.", "HSE06": 0.29, "DD-r²SCAN": 0.41, "HISS": 0.61, "r²SCAN": -0.34}], "agreement": {"margin": 0.03, "all methods": {"on_each_member's_sign": {"agree": 1, "disagree": 1}, "on_each_pair's_order": {"agree": 1, "disagree": 0}}, "DD-r²SCAN against HSE06": {"on_each_member's_sign": {"agree": 2, "disagree": 0}, "on_each_pair's_order": {"agree": 1, "disagree": 0}, "mean_difference": 0.135, "mean_absolute_difference_as_percent_of_the_mean_size": 20.8, "mean_absolute_difference_in_changes_between_members_as_percent_of_their_mean_size": 4.2}, "HISS against HSE06": {"on_each_member's_sign": {"agree": 2, "disagree": 0}, "on_each_pair's_order": {"agree": 1, "disagree": 0}, "mean_difference": 0.33, "mean_absolute_difference_as_percent_of_the_mean_size": 50.8, "mean_absolute_difference_in_changes_between_members_as_percent_of_their_mean_size": 2.8}, "r²SCAN against HSE06": {"on_each_member's_sign": {"agree": 1, "disagree": 1}, "on_each_pair's_order": {"agree": 1, "disagree": 0}, "mean_difference": -0.62, "mean_absolute_difference_as_percent_of_the_mean_size": 95.4, "mean_absolute_difference_in_changes_between_members_as_percent_of_their_mean_size": 2.8}}}, {"quantity": "the mean of the two charges' relaxation energies, in eV", "methods_and_checks": ["DFT, in supercells of 120 to 224 sites, with the screened hybrid HSE06, r²SCAN with 1/ε∞ of exact exchange (DD-r²SCAN), the middle-range hybrid HISS and plain r²SCAN. Each has its own band edges and its own curves, along the line between the two charges' minima. A small v is a vacancy. These missed their lab check: 20 in HSE06, mostly in GaN, were too large by 0.17 eV on average (53% of their mean), as an offset and not a factor, though changes within a host were good to 28%."], "members": [{"member": "Ga_N", "note": "+3 is never the stable charge.", "HSE06": 0.72, "DD-r²SCAN": 0.72, "HISS": 0.76, "r²SCAN": 0.65}, {"member": "Ge_N", "note": "+4 is never the stable charge. +3 is never the stable charge. Its own record has further notes. In Ge_N(+4), Ge has left its site.", "HSE06": 1.34, "DD-r²SCAN": 1.39, "HISS": 1.53, "r²SCAN": 1.19}], "agreement": {"margin": 0.03, "all methods": {"on_each_member's_sign": {"agree": 2, "disagree": 0}, "on_each_pair's_order": {"agree": 1, "disagree": 0}}, "DD-r²SCAN against HSE06": {"on_each_member's_sign": {"agree": 2, "disagree": 0}, "on_each_pair's_order": {"agree": 1, "disagree": 0}, "mean_difference": 0.025, "mean_absolute_difference_as_percent_of_the_mean_size": 2.4, "mean_absolute_difference_in_changes_between_members_as_percent_of_their_mean_size": 8.1}, "HISS against HSE06": {"on_each_member's_sign": {"agree": 2, "disagree": 0}, "on_each_pair's_order": {"agree": 1, "disagree": 0}, "mean_difference": 0.115, "mean_absolute_difference_as_percent_of_the_mean_size": 11.2, "mean_absolute_difference_in_changes_between_members_as_percent_of_their_mean_size": 24.2}, "r²SCAN against HSE06": {"on_each_member's_sign": {"agree": 2, "disagree": 0}, "on_each_pair's_order": {"agree": 1, "disagree": 0}, "mean_difference": -0.11, "mean_absolute_difference_as_percent_of_the_mean_size": 10.7, "mean_absolute_difference_in_changes_between_members_as_percent_of_their_mean_size": 12.9}}}, {"quantity": "the classical barrier to capturing an electron, in eV, where the level is in the gap and the curves give one under 2.5", "methods_and_checks": ["DFT, in supercells of 120 to 224 sites, with the screened hybrid HSE06, r²SCAN with 1/ε∞ of exact exchange (DD-r²SCAN), the middle-range hybrid HISS and plain r²SCAN. Each has its own band edges and its own curves, along the line between the two charges' minima. A small v is a vacancy. These missed their lab check: half of 16 in HSE06 were 0.12 to 2.3 eV where the measured activation energy is under 0.09, so a high one doesn't show that the real capture is slow."], "members": [{"member": "Ga_N", "note": "+3 is never the stable charge. HSE06's, DD-r²SCAN's, HISS's and r²SCAN's rest on an extended curve."}, {"member": "Ge_N", "note": "+4 is never the stable charge. +3 is never the stable charge. Its own record has further notes. In Ge_N(+4), Ge has left its site. HSE06's, DD-r²SCAN's and HISS's rest on an extended curve."}]}, {"quantity": "the classical barrier to capturing a hole, in eV, where the level is in the gap and the curves give one under 2.5", "methods_and_checks": ["DFT, in supercells of 120 to 224 sites, with the screened hybrid HSE06, r²SCAN with 1/ε∞ of exact exchange (DD-r²SCAN), the middle-range hybrid HISS and plain r²SCAN. Each has its own band edges and its own curves, along the line between the two charges' minima. A small v is a vacancy. These missed their lab check: half of 16 in HSE06 were 0.12 to 2.3 eV where the measured activation energy is under 0.09, so a high one doesn't show that the real capture is slow."], "members": [{"member": "Ga_N", "note": "+3 is never the stable charge.", "HSE06": 0.05, "r²SCAN": 0.02}, {"member": "Ge_N", "note": "+4 is never the stable charge. +3 is never the stable charge. Its own record has further notes. In Ge_N(+4), Ge has left its site.", "HISS": 0.08}]}]}